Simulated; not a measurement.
{"material": "Bi(0001) on LiCl(110) (rock salt structure)", "family": "metal films on oxides and halides", "design": {"metal": "Bi(0001)", "substrate": "LiCl(110)"}, "interface": "Bi(0001) on LiCl(110) (rock salt structure)", "metal_structure": "α-arsenic", "model": "A clean film on a clean face, at 0 K. It is strained to a common cell with at least six of its atoms to a layer, and never to a smaller one or a multiple of that, even where the two lattices match, so it usually meets the face at many different sites. The work of adhesion is the work to part them, or twice the metal's surface energy if that is less. The contact angle follows from it by the Young–Dupré equation.", "method": "r²SCAN+rVV10 with PAW, in the DFT code. The learned potential PET-MAD searched for the face's reconstruction and the film's placing, and DFT relaxed the lowest that it found, with the ceramic's lower half held and the film's outer layers rigid. There is no dipole correction. Each material's crystal, the ceramic's surface energy and the metal's were calculated once beforehand, and aren't among this design's timed runs. The crystals are from the DFT code, and a surface energy whose method isn't given above is from the DFT code.", "check_against_measurements": {"summary": "The work of adhesion was compared with published wetting, mostly read at second hand (Harding 1970, Ogino 1973, Li 1992, Gladkikh 2015, and others). Nearly all is of liquid drops, whose works were divided by 0.78, the median ratio of the liquids' measured tensions to the calculated surface energies. On 46 pairs, changes were 0.73 J/m² off, against 0.84 for predicting none, but changes of substrate alone were no better than predicting none, and Fe, Co and Ni on silica came out about 1 J/m² too low. So the least change is supported only for a change of metal. A single contact angle, fitted to all pairs, does better, at 0.60. Pairs that reacted in the laboratory were left out, though some are allowed here, such as Ti on MgO. The angle was not scored, and the height and the barrier are unchecked. Three pairs that were found later, on Y₂O₃ and BaTiO₃, were missed by 0.4 to 0.6 J/m², and leave those figures nearly as they are. Only 16 of the listed crystals were compared, so the rest are unchecked, as are films of Sb, Bi and compounds.", "properties": {"work of adhesion": {"bar": "missed, with an error in a change of 0.73 J/m² where at most 0.45 was allowed, and 73% of signs right where 80% were needed", "least_change_taken_as_resolved": "0.8 J/m²"}}, "failed": {"a work of adhesion's change between two substrates": "an error in a change of 0.68 J/m², against a bar of 0.45 and 0.60 for predicting no change"}}, "warnings": ["There is no spin–orbit coupling, which weakens the bonds of metallic bismuth, and lowers the conduction edge of a compound of lead or bismuth."], "work_of_adhesion_J_per_m2": 0.22, "work_to_part_J_per_m2": 0.22, "work_to_part_before_sides_relax_J_per_m2": 0.23, "work_to_part_by_PET_MAD_J_per_m2": 0.1, "given_back_as_sides_relax_J_per_m2": {"film": 0.01, "ceramic": 0.01}, "contact_angle_degrees": 108, "metal_surface_energy_J_per_m2": 0.31, "ceramic_surface_energy_mean_of_both_faces_J_per_m2": 0.5, "first_layer_above_highest_ceramic_atom_angstrom": 3.06, "first_layer_to_nearest_ceramic_atom": {"Bi–Cl": {"least_angstrom": 3.39, "mean_angstrom": 3.63, "film_atoms": 8, "film_atoms_near_the_least": 6, "near_means_within_angstrom": 0.35}, "Bi–Li": {"least_angstrom": 3.37, "mean_angstrom": 3.73, "film_atoms": 8, "film_atoms_near_the_least": 4, "near_means_within_angstrom": 0.35}}, "in_the_top_angstrom_of_a_cell_of_the_bare_face": "1 Cl and 1 Li", "area_angstrom2": 146.0, "film_principal_strains": [0.0434, -0.0119], "angle_as_laid_between_film_shortest_in_plane_bond_and_face_shortest_repeat_degrees": 15.8, "k_mesh": [2, 2, 1], "electron_barrier_with_HSE06_edges_eV": 4.04, "ceramic_HSE06_gap_on_its_mesh_eV": 7.9, "barrier_range_over_the_middle_atoms_eV": 0.54, "barrier_definition": "The bulk's HSE06 conduction edge, lined up on the electrostatic potential at the slab's middle atoms, less the slab's r²SCAN+rVV10 Fermi level. The range is the span of those atoms' line-ups. That span is between single sites of a thin, relaxed slab, and isn't the mean's error. In 173 test designs the innermost atoms alone moved the mean by at most about 0.25 eV.", "crystals": ["LiCl is indexed in Fm-3m, with a = 5.080 Å, as DFT relaxed it. It started from the Crystallography Open Database's entry 1010326, which PET-MAD relaxed first.", "Bi is indexed in R-3m, with a = 4.521 Å, c = 12.034 Å, as DFT relaxed it. It started from the Crystallography Open Database's entry 9009658, which PET-MAD relaxed first."], "structure_relaxed_by_PET_MAD": {"cell_angstrom": [[-10.776, -5.08, 0.0], [7.184, -10.16, 0.0], [0.0, 0.0, 31.377]], "elements": ["Cl", "Cl", "Cl", "Cl", "Cl", "Cl", "Cl", "Cl", "Li", "Li", "Li", "Li", "Li", "Li", "Li", "Li", "Cl", "Cl", "Cl", "Cl", "Cl", "Cl", "Cl", "Cl", "Li", "Li", "Li", "Li", "Li", "Li", "Li", "Li", "Cl", "Cl", "Cl", "Cl", "Cl", "Cl", "Cl", "Cl", "Li", "Li", "Li", "Li", "Li", "Li", "Li", "Li", "Cl", "Cl", "Cl", "Cl", "Cl", "Cl", "Cl", "Cl", "Li", "Li", "Li", "Li", "Li", "Li", "Li", "Li", "Cl", "Cl", "Cl", "Cl", "Cl", "Cl", "Cl", "Cl", "Li", "Li", "Li", "Li", "Li", "Li", "Li", "Li", "Bi", "Bi", "Bi", "Bi", "Bi", "Bi", "Bi", "Bi", "Bi", "Bi", "Bi", "Bi", "Bi", "Bi", "Bi", "Bi", "Bi", "Bi", "Bi", "Bi", "Bi", "Bi", "Bi", "Bi", "Bi", "Bi", "Bi", "Bi", "Bi", "Bi", "Bi", "Bi", "Bi", "Bi", "Bi", "Bi", "Bi", "Bi", "Bi", "Bi", "Bi", "Bi", "Bi", "Bi", "Bi", "Bi", "Bi", "Bi"], "positions_angstrom": [[-0.008, -12.702, 5.5], [-3.6, -7.622, 5.5], [-3.6, -2.543, 5.5], [-0.008, -7.622, 5.5], [-0.008, -2.543, 5.5], [-3.6, -12.702, 5.5], [3.584, -7.622, 5.5], [-7.192, -7.622, 5.5], [-7.189, -5.094, 5.786], [-3.597, -10.174, 5.786], [-3.597, -5.094, 5.786], [-0.005, -10.174, 5.786], [-0.005, -5.094, 5.786], [-0.005, -0.014, 5.786], [3.587, -10.174, 5.786], [3.587, -5.094, 5.786], [-5.394, -5.081, 7.337], [-1.802, -10.161, 7.337], [-1.802, -5.081, 7.337], [1.79, -10.161, 7.337], [1.79, -5.081, 7.337], [-8.986, -5.081, 7.337], [5.382, -10.161, 7.337], [-5.394, -10.161, 7.337], [1.779, -12.707, 7.188], [-1.813, -7.627, 7.188], [-1.813, -2.547, 7.188], [1.779, -7.627, 7.188], [1.779, -2.547, 7.188], [-1.813, -12.707, 7.188], [5.371, -7.627, 7.188], [-5.405, -7.627, 7.188], [-0.0, -12.7, 9.146], [-3.592, -7.62, 9.146], [-3.592, -2.54, 9.146], [-0.0, -7.62, 9.146], [0.0, -2.54, 9.146], [-3.592, -12.7, 9.146], [3.592, -7.62, 9.146], [-7.184, -7.62, 9.146], [-7.184, -5.08, 9.146], [-3.592, -10.16, 9.146], [-3.592, -5.08, 9.146], [-0.0, -10.16, 9.146], [-0.0, -5.08, 9.146], [0.0, 0.0, 9.146], [3.592, -10.16, 9.146], [3.592, -5.08, 9.146], [-5.387, -5.081, 10.972], [-1.816, -10.161, 10.979], [-1.8, -5.076, 10.966], [1.814, -10.157, 10.979], [1.804, -5.068, 10.968], [-8.986, -5.095, 10.969], [5.388, -10.168, 11.003], [-5.392, -10.155, 11.01], [1.808, -12.694, 11.067], [-1.8, -7.62, 11.055], [-1.811, -2.532, 11.085], [1.816, -7.61, 11.053], [1.801, -2.543, 11.057], [-1.806, -12.71, 11.05], [5.387, -7.623, 11.082], [-5.371, -7.629, 11.087], [-0.018, -12.692, 12.761], [-3.572, -7.611, 12.819], [-3.608, -2.544, 12.83], [0.013, -7.61, 12.753], [-0.002, -2.574, 12.823], [-3.593, -12.743, 12.801], [3.589, -7.59, 12.807], [-7.181, -7.592, 12.831], [-7.188, -5.139, 12.489], [-3.597, -10.207, 12.552], [-3.588, -5.091, 12.501], [0.002, -10.175, 12.458], [0.006, -5.068, 12.489], [0.018, -0.043, 12.54], [3.598, -10.12, 12.562], [3.566, -5.063, 12.554], [-1.053, -20.118, 16.069], [-4.212, -23.327, 16.161], [-2.397, -15.662, 16.071], [-5.548, -18.878, 16.122], [2.099, -16.937, 16.121], [3.446, -21.339, 16.102], [-6.898, -14.442, 16.098], [-10.004, -17.586, 16.153], [-0.483, -17.558, 17.641], [-3.587, -20.744, 17.676], [-1.83, -13.105, 17.663], [-4.941, -16.303, 17.652], [-8.09, -19.476, 17.732], [3.995, -18.81, 17.736], [0.872, -22.008, 17.62], [-9.433, -15.024, 17.732], [1.338, -19.315, 20.253], [-1.805, -22.49, 20.253], [-0.009, -14.87, 20.253], [-3.152, -18.045, 20.253], [-6.295, -21.22, 20.253], [-1.356, -10.425, 20.253], [-4.499, -13.6, 20.253], [-7.642, -16.775, 20.253], [-1.207, -19.95, 21.866], [-4.35, -23.124, 21.866], [-2.554, -15.505, 21.866], [-5.697, -18.68, 21.866], [1.936, -16.775, 21.866], [3.283, -21.22, 21.866], [-7.044, -14.235, 21.866], [-10.187, -17.41, 21.866], [-0.608, -17.41, 24.264], [-3.751, -20.584, 24.264], [-1.955, -12.965, 24.264], [-5.098, -16.14, 24.264], [-8.241, -19.315, 24.264], [3.882, -18.68, 24.264], [0.739, -21.854, 24.264], [-9.588, -14.87, 24.264], [1.338, -19.315, 25.877], [-1.805, -22.49, 25.877], [-0.009, -14.87, 25.877], [-3.152, -18.045, 25.877], [-6.295, -21.22, 25.877], [-1.356, -10.425, 25.877], [-4.499, -13.6, 25.877], [-7.642, -16.775, 25.877]]}, "structure_relaxed_by_DFT": {"cell_angstrom": [[-10.776, -5.08, 0.0], [7.184, -10.16, 0.0], [0.0, 0.0, 31.377]], "elements": ["Cl", "Cl", "Cl", "Cl", "Cl", "Cl", "Cl", "Cl", "Li", "Li", "Li", "Li", "Li", "Li", "Li", "Li", "Cl", "Cl", "Cl", "Cl", "Cl", "Cl", "Cl", "Cl", "Li", "Li", "Li", "Li", "Li", "Li", "Li", "Li", "Cl", "Cl", "Cl", "Cl", "Cl", "Cl", "Cl", "Cl", "Li", "Li", "Li", "Li", "Li", "Li", "Li", "Li", "Cl", "Cl", "Cl", "Cl", "Cl", "Cl", "Cl", "Cl", "Li", "Li", "Li", "Li", "Li", "Li", "Li", "Li", "Cl", "Cl", "Cl", "Cl", "Cl", "Cl", "Cl", "Cl", "Li", "Li", "Li", "Li", "Li", "Li", "Li", "Li", "Bi", "Bi", "Bi", "Bi", "Bi", "Bi", "Bi", "Bi", "Bi", "Bi", "Bi", "Bi", "Bi", "Bi", "Bi", "Bi", "Bi", "Bi", "Bi", "Bi", "Bi", "Bi", "Bi", "Bi", "Bi", "Bi", "Bi", "Bi", "Bi", "Bi", "Bi", "Bi", "Bi", "Bi", "Bi", "Bi", "Bi", "Bi", "Bi", "Bi", "Bi", "Bi", "Bi", "Bi", "Bi", "Bi", "Bi", "Bi"], "positions_angstrom": [[-0.008, -12.702, 5.5], [-3.6, -7.622, 5.5], [-3.6, -2.543, 5.5], [-0.008, -7.622, 5.5], [-0.008, -2.543, 5.5], [-3.6, -12.702, 5.5], [3.584, -7.622, 5.5], [-7.192, -7.622, 5.5], [-7.189, -5.094, 5.786], [-3.597, -10.174, 5.786], [-3.597, -5.094, 5.786], [-0.005, -10.174, 5.786], [-0.005, -5.094, 5.786], [-0.005, -0.014, 5.786], [3.587, -10.174, 5.786], [3.587, -5.094, 5.786], [-5.394, -5.081, 7.337], [-1.802, -10.161, 7.337], [-1.802, -5.081, 7.337], [1.79, -10.161, 7.337], [1.79, -5.081, 7.337], [-8.986, -5.081, 7.337], [5.382, -10.161, 7.337], [-5.394, -10.161, 7.337], [1.779, -12.707, 7.188], [-1.813, -7.627, 7.188], [-1.813, -2.547, 7.188], [1.779, -7.627, 7.188], [1.779, -2.547, 7.188], [-1.813, -12.707, 7.188], [5.371, -7.627, 7.188], [-5.405, -7.627, 7.188], [0.0, -12.7, 9.146], [-3.592, -7.62, 9.146], [-3.592, -2.54, 9.146], [0.0, -7.62, 9.146], [0.0, -2.54, 9.146], [-3.592, -12.7, 9.146], [3.592, -7.62, 9.146], [-7.184, -7.62, 9.146], [-7.184, -5.08, 9.146], [-3.592, -10.16, 9.146], [-3.592, -5.08, 9.146], [0.0, -10.16, 9.146], [0.0, -5.08, 9.146], [0.0, 0.0, 9.146], [3.592, -10.16, 9.146], [3.592, -5.08, 9.146], [-5.38, -5.086, 10.962], [-1.811, -10.165, 10.953], [-1.802, -5.065, 10.96], [1.808, -10.154, 10.952], [1.806, -5.051, 10.926], [-8.991, -5.11, 10.925], [5.379, -10.178, 10.968], [-5.379, -10.151, 10.971], [1.798, -12.7, 11.039], [-1.797, -7.614, 11.032], [-1.812, -2.537, 11.092], [1.835, -7.594, 11.011], [1.798, -2.542, 11.057], [-1.842, -12.725, 11.013], [5.386, -7.624, 11.069], [-5.372, -7.624, 11.083], [-0.054, -12.716, 12.655], [-3.537, -7.634, 12.761], [-3.642, -2.521, 12.784], [0.048, -7.587, 12.656], [0.001, -2.574, 12.783], [-3.602, -12.791, 12.725], [3.59, -7.549, 12.722], [-7.174, -7.588, 12.765], [-7.214, -5.1, 12.499], [-3.595, -10.192, 12.561], [-3.589, -5.077, 12.54], [-0.001, -10.154, 12.468], [0.028, -5.069, 12.512], [0.019, -0.034, 12.549], [3.596, -10.114, 12.558], [3.57, -5.057, 12.546], [-1.099, -20.087, 15.769], [-4.29, -23.322, 15.934], [-2.405, -15.588, 15.767], [-5.585, -18.884, 15.816], [2.056, -16.865, 15.862], [3.428, -21.247, 15.85], [-6.936, -14.433, 15.831], [-10.007, -17.528, 15.927], [-0.541, -17.51, 17.364], [-3.628, -20.713, 17.414], [-1.861, -13.046, 17.409], [-4.954, -16.29, 17.355], [-8.101, -19.428, 17.51], [3.92, -18.74, 17.535], [0.835, -21.971, 17.337], [-9.46, -14.97, 17.521], [1.353, -19.33, 19.85], [-1.79, -22.505, 19.85], [0.006, -14.885, 19.85], [-3.137, -18.06, 19.85], [-6.28, -21.235, 19.85], [-1.341, -10.441, 19.85], [-4.484, -13.616, 19.85], [-7.627, -16.79, 19.85], [-1.191, -19.965, 21.463], [-4.334, -23.14, 21.463], [-2.538, -15.52, 21.463], [-5.681, -18.695, 21.463], [1.952, -16.79, 21.463], [3.299, -21.235, 21.463], [-7.028, -14.25, 21.463], [-10.171, -17.425, 21.463], [-0.593, -17.425, 23.861], [-3.736, -20.6, 23.861], [-1.94, -12.98, 23.861], [-5.083, -16.155, 23.861], [-8.226, -19.33, 23.861], [3.897, -18.695, 23.861], [0.754, -21.87, 23.861], [-9.573, -14.885, 23.861], [1.353, -19.33, 25.474], [-1.79, -22.505, 25.474], [0.006, -14.885, 25.474], [-3.137, -18.06, 25.474], [-6.28, -21.235, 25.474], [-1.341, -10.441, 25.474], [-4.484, -13.616, 25.474], [-7.627, -16.79, 25.474]]}, "run_times": ["search of a film's placings with PET-MAD (128 atoms): 74 s on 16 vCPUs (AMD EPYC).", "r²SCAN+rVV10 relaxation of a slab, 5 runs (48 to 128 atoms): 39 to 197 s each on 16 vCPUs (AMD EPYC, Intel Xeon).", "r²SCAN+rVV10 relaxation of a joined cell (128 atoms): 512 s on 16 vCPUs (Intel Xeon).", "r²SCAN+rVV10 relaxation of a bare slab, 2 runs (80 atoms): 34 to 43 s each on 16 vCPUs (AMD EPYC).", "r²SCAN+rVV10 relaxation of a bare film in the DFT code, 2 runs (48 atoms): 40 to 45 s each on 16 vCPUs (AMD EPYC).", "r²SCAN+rVV10 single point of a crystal (2 atoms): 4 s on 16 vCPUs (Intel Xeon).", "HSE06 single point of a crystal (2 atoms): 6 s on 16 vCPUs (Intel Xeon).", "r²SCAN+rVV10 single point of a joined cell (128 atoms): 23 s on 16 vCPUs (AMD EPYC)."]}